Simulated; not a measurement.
{"formula": "KNaReH9", "space_group": "Pnma", "property": "band gap under pressure", "method": {"name": "r²SCAN, from cells of slightly less and more volume with the shape and atoms relaxed, at 0 K", "program": "dft", "known_error": "In our tests of r²SCAN on nine mostly stiff crystals without moments, the gap's dE/d ln V was on average 1.0 eV from the measured one and its dE/dP 7 meV per GPa, though a soft crystal's error per GPa can be many times that."}, "notes": ["The slopes leave out spin–orbit coupling, which can change them.", "The remaining notes are on the crystal's structure and ground state.", "The gap in r²SCAN is typically 20 to 30% too narrow, by our tests.", "With spin–orbit coupling a gap in r²SCAN is usually too narrow, so it needn't be nearer the real one than the gap without."], "caution": "Some of these results are doubtful; see the notes after them.", "values": {"gap_slope_with_pressure_meV_per_GPa": null, "gap_slope_with_log_volume_eV": null, "least_direct_gap_slope_with_log_volume_eV": 1.16, "hydrostatic_bulk_modulus_GPa": 23.5}, "structure": {"cell": {"a": 9.122, "b": 5.386, "c": 10.078}, "sites": [["K", "4c", 0.0313, 0.25, 0.1734], ["Na", "4c", 0.1337, 0.25, 0.5748], ["Re", "4c", 0.2698, 0.25, 0.8826], ["H", "4c", 0.088, 0.25, 0.8667], ["H", "4c", 0.3383, 0.25, 0.0372], ["H", "4c", 0.3752, 0.25, 0.7484], ["H", "8d", 0.0973, 0.5299, 0.394], ["H", "8d", 0.1909, 0.0212, 0.9737], ["H", "8d", 0.2172, 0.0283, 0.7732]], "relaxed_in": "r²SCAN", "starting_structure": "a calculated one from the Materials Project"}, "ground_state": {"method": "r²SCAN", "program": "dft", "energy_above_hull_meV_per_atom": 0, "band_gap_eV": 5.91, "band_gap_with_spin_orbit_eV": 5.69, "magnetic_order": "none"}, "notes_on_the_results": {"notes": ["With 2% less and more volume (steps of 0.02 in ln V), and the shape and atoms relaxed, the pressure changes by +0.49 and −0.45 GPa, which is a bulk modulus of 23.5 GPa. Each 1% of volume changes a by 0.31%, b by 0.35% and c by 0.34%.", "The r²SCAN gap changes by −25 meV when squeezed and by +16 meV when stretched. Those make no single slope, as the top of the valence bands moves to another k-point when squeezed. The squeezed side alone gives a dE/d ln V of 1.27 eV and the stretched side 0.78, and neither counts as a result.", "The least direct gap changes by −24 meV when squeezed and by +22 meV when stretched, so its dE/d ln V is 1.16 eV and its dE/dP is −49.4 meV per GPa."]}, "run_times": {"this_property": ["r²SCAN relaxation in a fixed cell, 6 runs (48 atoms, 90 k-points): from 15 s (1 step) to 36 s (6 steps) on 16 vCPUs (AMD EPYC), summing to 2.4 min.", "r²SCAN single point with band energies, 3 runs (48 atoms, 24 k-points, bands at 55 k-points): 13 to 16 s each on 16 vCPUs (AMD EPYC), summing to 44 s.", "Together these used 51 vCPU-minutes."]}}